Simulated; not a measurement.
{"formula": "RhAl", "space_group": "Pm-3m", "property": "relaxed structure and ground state", "method": {"name": "PBE", "program": "VASP 6.6.1", "in_general": "The crystal is relaxed with density functional theory in VASP, a plane-wave PAW code, using PBE, a GGA functional, with spin. DFT starts from a learned potential's guess (PET-MAD or PET-OMat) where that lies near the starting structure, and from the starting structure too where the guess goes far. A few collinear magnetic orders are tried wherever a moment survives, and the relaxation keeps the starting symmetry unless such an order lowers it. All this is at 0 K, for perfectly ordered crystals, without zero-point energy, spin–orbit coupling, a Hubbard U or long-range dispersion forces. VASP gives the energies, forces and stresses, and our own optimiser moves the atoms and the cell, with the stress corrected for the finite cutoff."}, "structure": {"cell": {"a": 3.001}, "sites": [["Rh", "1a", 0, 0, 0], ["Al", "1b", 0.5, 0.5, 0.5]], "relaxed_in": "PBE", "starting_structure": "a calculated one from the Materials Project", "before_relaxation": {"space_group": "Pm-3m", "cell": {"a": 2.977}, "sites": [["Rh", "1a", 0, 0, 0], ["Al", "1b", 0.5, 0.5, 0.5]]}}, "values": {"volume_Å3_per_atom": 13.52, "density_g_per_cm3": 7.98, "formation_energy_eV_per_atom": -1.077, "band_gap_eV": 0.0, "magnetic_order": "none"}, "notes_on_the_results": {"notes": ["Relaxed RhAl: space group Pm-3m, 2 atoms in the primitive cell, 13.52 Å³ per atom, 7.98 g/cm³", "Neighbours: Rh has 8 Al at 2.60 Å and 6 Rh at 3.00 Å. Al has 8 Rh at 2.60 Å and 6 Al at 3.00 Å.", "Formation energy: −1.077 eV per atom, from fcc Rh (space group Fm-3m) and fcc Al (space group Fm-3m).", "Magnetism: no moments. No lower state came from starting with parallel spins.", "Band gap (PBE): none, so it is a metal. The density of states at the Fermi level, averaged over about 0.1 eV, is 0.25 per eV per atom."]}, "run_times": {"this_calculation": ["VASP, PBE single point, 3 runs (2 atoms, light settings): from 7 s (1,458 k-points) to 16 s (256 k-points, spin-polarised) on 16 vCPUs (AMD EPYC), summing to 35 s.", "The learned potential PET-OMat, finite-difference Hessian to precondition DFT's relaxation, 2 runs (2 atoms): 9 s each on 4 vCPUs (AMD EPYC).", "VASP, PBE relaxation, 2 runs (2 atoms, 2 steps): 20 s (2,048 k-points) and 20 s (4,000 k-points) on 16 vCPUs (AMD EPYC).", "VASP, PBE single point with band energies (2 atoms, 1,458 k-points, bands at 146 k-points): 14 s on 16 vCPUs (AMD EPYC).", "Together these used 25 vCPU-minutes."]}}